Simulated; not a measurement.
{"formula": "SrGd2F8", "space_group": "C2/m", "property": "magnetic ordering temperature, exchange couplings and magnons", "method": {"name": "r²SCAN fit to collinear orders' energies, with a classical Monte Carlo", "program": "The DFT code and UppASD 6.0.2", "known_error": "Our tests had too few crystals with such spins to give its error."}, "notes": ["These values belong to the calculated collinear order, which may well not be the real one, and another order would have others.", "The couplings are from the energies of collinear orders, with the relaxed crystal held. 16 runs were made, in cells of up to 22 atoms. The k-meshes have 30 to 72 points.", "The model leaves out anisotropy, which can hold a collinear order against a small gain.", "The Curie–Weiss temperature is much rougher than an ordering temperature, and can have the wrong sign where couplings compete.", "A coupling's neighbours are the number of such pairs that an atom of its first site has, on average.", "With the same couplings, quantum spins S would have mean-field and Curie–Weiss temperatures (S + 1)/S times as large as these classical ones.", "The model leaves out the spins' dipolar energy, which matters where they order at a few kelvin.", "The remaining notes are on the crystal's structure and ground state.", "The gap of a halide in r²SCAN is typically 25 to 35% too narrow, by our tests.", "r²SCAN can choose the wrong magnetic order, or give one to a crystal that really has none."], "caution": "Some of these results are doubtful; see the notes after them.", "structure": {"cell": {"a": 6.989, "b": 10.38, "c": 4.256, "beta": 102.39}, "sites": [["Sr", "2a", 0, 0, 0], ["Gd", "4h", 0, 0.3217, 0.5], ["F", "4g", 0, 0.2433, 0], ["F", "4i", 0.3752, 0, 0.201], ["F", "8j", 0.1885, 0.1343, 0.5729]], "relaxed_in": "r²SCAN", "starting_structure": "a calculated one, made by putting other elements into a structure from the Materials Project or the Crystallography Open Database and relaxing it with the learned potential PET-OMat"}, "values": {"neel_temperature_K": null, "mean_field_temperature_K": null, "curie_weiss_temperature_K": -1.6, "model_keeps_the_order": false, "magnon_bandwidth_meV": null, "mean_spins_with_what_they_induce_μB": {"Gd": 7.0}, "chief_couplings": [{"pair": "Gd–Gd", "distance_Å": 3.7, "neighbours": 1, "spins": "opposed", "J_meV": -0.28}, {"pair": "Gd–Gd", "distance_Å": 3.8, "neighbours": 2, "spins": "opposed", "J_meV": -0.05}, {"pair": "Gd–Gd", "distance_Å": 4.26, "neighbours": 2, "spins": "parallel", "J_meV": -0.02}, {"pair": "Gd–Gd", "distance_Å": 5.11, "neighbours": 2, "spins": "opposed", "J_meV": 0.0}]}, "ground_state": {"method": "r²SCAN", "program": "dft", "energy_above_hull_meV_per_atom": 26, "magnetic_order": "antiferromagnetic", "kind_of_order_is_decided_in_this_method": false}, "notes_on_the_results": {"notes": ["They are fitted to E = −Σ J e·e over pairs of unit vectors, so a positive J favours parallel spins. There are 7 couplings, out to 6.7 Å, which take in those of longer bonds. Of the couplings, 3 are too small to tell from none, and taken as none. The fit has no separate term for one bond within that reach, at 6.24 Å, so its coupling is either missing or taken in by others. The fit misses the energies by 0.00 meV per spin, where those energies span 0.42 meV per spin.", "All of one atom's couplings add up to: Gd +0.34 meV. In such a sum each counts as positive where it favours this order. In the model, parallel spins lie 0.38 meV per spin above this order, with the structure held.", "Cooled in UppASD, the model ends in another collinear order, 0.03 meV per spin below this order. That gain is 16.6% of the cooled state's energy. In that state the Gd–Gd pairs at 4.26 Å that are parallel in this order have a mean cosine of −1.00, and the Gd–Gd pairs at 5.11 Å that are opposed in this order have a mean cosine of +1.00.", "In a classical Monte Carlo (UppASD) the cooled state orders at 0.63 K, against 1.6 K in mean field. Since that state isn't the collinear order that was calculated, neither of its temperatures is given as a value.", "The remaining notes are on the crystal's structure and ground state.", "The magnetic order is undecided, since the lowest states are too close to rank with confidence.", "The gap depends on the order: in r²SCAN and on the same k-points, another state, with a net moment of 14.0 μB per formula unit, has a gap that is 0.11 eV narrower."]}, "run_times": {"this_property": ["r²SCAN single point, 11 runs (spin-polarised): from 20 s (11 atoms, 72 k-points) to 55 s (22 atoms, 36 k-points) on 4 vCPUs (Intel Xeon), summing to 6.7 min.", "r²SCAN single point, 5 runs (22 atoms, spin-polarised): from 8 s (32 k-points) to 16 s (36 k-points) on 16 vCPUs (Intel Xeon), summing to 67 s.", "UppASD, classical Heisenberg Monte Carlo temperature scan with the model's ground state (2 spins and 7 couplings per cell, supercells of some thousands of spins): 37 s on 16 vCPUs (AMD EPYC).", "Together these used 55 vCPU-minutes."]}}